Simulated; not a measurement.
{"formula": "WS2", "space_group": "P-6m2", "property": "point defect", "of": {"defect": "interstitial S"}, "method": {"name": "HSE06 supercell at one k-point, with the atoms held where r²SCAN+rVV10 left them after a search in PBEsol, and corrected for its size", "program": "VASP 6.6.1, with our DFT code for the band gap and the permittivities, and pydefect 0.10.1 for the correction"}, "notes": ["Charges from 0 to −2 were calculated, in a supercell of 81 atoms whose images lie 9.5 Å apart. There, at one mean-value k-point, away from Γ, VASP relaxed eleven defect structures with PBEsol, and then, with r²SCAN+rVV10, the best at each charge that the defect held. A relaxation stops, often at its first step in the second functional, once it is predicted to gain under 4 meV more in the first or 8 meV in the second, and that gain is counted. One that runs out of steps may have up to 50 meV left. The size correction (after Kumagai and Oba) uses a static permittivity of 4.8 to 12.9 by axis.", "Only its likeliest places were calculated, so a lower one may have been missed. Only the nearest neighbours are listed, so longer bonds may be left out.", "The remaining notes are on the crystal's structure and ground state.", "The gap in r²SCAN+rVV10 is typically 20 to 30% too narrow, by our tests."], "structure": {"cell": {"a": 3.169, "c": 19.319}, "sites": [["W", "1a", 0, 0, 0], ["W", "2h", "1/3", "2/3", 0.3233], ["S", "2g", 0, 0, 0.2424], ["S", "2g", 0, 0, 0.4042], ["S", "2h", "1/3", "2/3", 0.0809]], "relaxed_in": "r²SCAN+rVV10", "starting_structure": "a calculated one from the Alexandria database"}, "values": {"host_band_gap_eV": 1.68, "stable_charges": [0], "further_charges_may_be_stable": true, "transition_levels": []}, "ground_state": {"method": "r²SCAN+rVV10", "program": "our DFT code", "energy_above_hull_meV_per_atom": 8, "magnetic_order": "none"}, "notes_on_the_results": {"notes": ["VASP then ran HSE06 on four of the defect's structures and on the perfect cell, with the atoms held. Those are the states that were stable in r²SCAN or might become so, and the hybrid hasn't tested any other charge. The valence-band top is the perfect cell's highest level, moved by r²SCAN's step from its k-point to the true top, and the gap of 1.7 eV is HSE06's by our DFT code. These values leave out spin–orbit coupling, which narrows the ground state's gap by 0.07 eV.", "The defect is neutral at every Fermi level, with no level found in the gap. No positive state was found to be stable in the gap. No negative state was found to be stable in the gap (though −2 misses by under 0.01 eV).", "Counting from the valence-band top, the study from r²SCAN+rVV10's energies, in the same gap, has (0/−2) at 1.48 eV.", "At a charge of 0, it has 2 S at 2.13 to 2.18 Å.", "At a charge of 0 at least one starting structure didn't settle, or rearranged the whole cell, and is left out. No run was made at a positive charge, since the search stops where PBEsol shows no level of the defect's own for more holes, so such a state isn't ruled out. Not every starting structure settled in the search for a distortion that traps a hole at a charge of −2, so a lower state at a charge of −1 may have been missed.", "The remaining notes are on the crystal's structure and ground state.", "The crystal lies 8 meV per atom above another structure of this formula, a measured one (COD 9012191) in space group P6_3/mmc."], "on_the_method": {"known_error": "This sort of defect wasn't checked systematically, but donors' levels deeper than 0.1 eV were 0.3 eV from measured ones on average, and anion vacancies' 0.5 eV."}}, "run_times": {"this_property": ["Our DFT code, r²SCAN single point, 2 runs (9 atoms): 6 s (98 k-points) and 12 s (288 k-points) on 4 vCPUs (AMD EPYC).", "Our DFT code, r²SCAN single point with band energies, 3 runs (9 atoms, 98 k-points): from 6 s (bands at 8 k-points) to 14 s (bands at 67 k-points) on 4 vCPUs (AMD EPYC), summing to 29 s.", "Our DFT code, HSE06 single point with band energies (9 atoms, 162 k-points, bands at 2 k-points): 59 s on 16 vCPUs (Intel Xeon).", "Our DFT code, r²SCAN single point with band energies (9 atoms, 162 k-points, bands at 4 k-points): 9 s on 4 vCPUs (Intel Xeon).", "Our DFT code, r²SCAN DFPT Γ-point phonons, permittivity and Born charges with their ground state (9 atoms, 162 k-points, further k-points of its own for the field's response): 32 s on 16 vCPUs (Intel Xeon).", "pydefect, finite-size charge corrections, 23 runs: 2 to 10 s each on 4 vCPUs, summing to 99 s.", "Its runs, timed or not, include those on the perfect crystal, and the semilocal search for the defect's structures."]}}